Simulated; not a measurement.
{"material": "amorphous Fe₅₅B₂₅Al₂₀", "nominal_atomic_percent": {"Al": 20.0, "B": 25.0, "Fe": 55.0}, "how_its_cells_were_made": "The learned potential PET-OMat-S 1.0 cooled 4 melts of about 100 atoms (starting temperature 2500 to 2600 K) at 67 to 71 K/ps, with its pressure corrected to DFT's, to 45% of their starting temperature, and then to 300 K in a few ps. VASP, in r²SCAN at one k-point, with collinear spin from a ferromagnetic start, then relaxed each glass's atoms and volume at 0 K. So fast a quench leaves more disorder than a real glass has, and the composition may really crystallise or unmix.", "cell": "Number 2 of 4. One cell's values scatter about the glass's.", "atoms_in_the_cell": {"Al": 20, "B": 26, "Fe": 56}, "structure": {"method": "A learned potential's quench, relaxed in r²SCAN by VASP.", "cubic_cell_side_angstrom": 10.25, "positions_angstrom": {"Al": [[3.76, 1.75, 3.03], [8.73, 1.28, 6.71], [5.12, 5.64, 9.94], [3.28, 4.29, 3.07], [5.28, 5.97, 2.53], [9.05, 3.07, 9.78], [7.71, 3.37, 5.25], [9.94, 0.93, 1.7], [7.56, 9.1, 9.49], [7.38, 5.82, 8.79], [1.35, 4.56, 6.53], [7.31, 4.69, 1.39], [0.35, 7.35, 6.68], [0.86, 4.4, 3.96], [0.75, 4.17, 1.35], [0.69, 7.31, 4.02], [7.46, 2.12, 1.53], [9.07, 6.19, 2.58], [2.66, 8.32, 1.17], [4.4, 9.02, 6.56]], "B": [[5.16, 9.18, 4.27], [7.05, 10.11, 7.53], [1.03, 5.81, 8.37], [5.95, 7.52, 9.2], [2.13, 8.76, 7.63], [5.27, 2.8, 5.5], [5.87, 9.65, 1.14], [3.4, 9.64, 4.35], [0.5, 9.07, 8.53], [4.42, 3.62, 9.25], [1.59, 2.27, 6.74], [1.65, 1.66, 8.35], [5.27, 2.11, 8.74], [6.55, 1.63, 4.86], [9.22, 7.76, 0.79], [8.06, 9.51, 3.68], [2.76, 3.87, 10.22], [0.41, 0.91, 3.85], [8.53, 6.92, 7.0], [1.56, 5.47, 10.02], [2.16, 6.18, 2.84], [3.99, 6.78, 5.65], [4.13, 9.8, 0.26], [2.7, 2.74, 1.31], [3.57, 5.15, 6.5], [9.58, 3.49, 6.73]], "Fe": [[8.49, 1.35, 3.8], [3.73, 1.55, 7.21], [5.88, 7.33, 5.04], [9.31, 5.33, 5.3], [6.45, 3.47, 9.76], [3.41, 1.87, 9.63], [2.13, 8.57, 5.52], [7.31, 7.1, 0.74], [5.23, 1.34, 0.87], [9.44, 5.18, 7.76], [0.84, 6.78, 1.4], [5.02, 7.83, 0.87], [2.45, 0.55, 1.28], [5.21, 10.19, 8.74], [3.1, 5.09, 8.58], [9.56, 5.6, 10.22], [6.78, 8.04, 7.34], [3.67, 7.61, 3.64], [7.1, 5.6, 6.34], [3.12, 3.16, 5.27], [4.68, 0.86, 5.02], [1.11, 2.03, 0.08], [3.91, 8.09, 9.02], [5.06, 6.48, 7.44], [5.01, 4.9, 5.02], [1.33, 2.34, 2.83], [8.37, 7.66, 4.93], [7.25, 5.42, 3.89], [1.6, 7.48, 9.29], [1.0, 3.73, 8.8], [0.42, 9.19, 0.46], [6.27, 0.5, 3.09], [9.39, 7.53, 8.96], [9.52, 8.63, 2.61], [0.97, 0.16, 6.98], [7.69, 3.47, 7.7], [4.24, 9.67, 2.44], [9.91, 9.69, 4.97], [8.93, 9.14, 7.25], [8.98, 3.65, 3.02], [4.63, 3.66, 1.17], [5.87, 3.22, 3.37], [7.29, 1.29, 9.22], [6.92, 9.79, 5.38], [3.14, 5.88, 1.06], [1.6, 9.59, 3.16], [0.11, 2.4, 5.23], [2.63, 6.89, 7.16], [2.14, 0.94, 5.02], [6.57, 8.23, 2.87], [6.24, 1.64, 6.95], [7.85, 9.91, 1.48], [5.23, 3.98, 7.32], [2.29, 10.05, 9.19], [2.47, 5.85, 4.81], [9.78, 0.6, 9.18]]}}, "density": {"method": "The volume that VASP's r²SCAN gave after the learned potential's quench.", "known_error": "Against 31 measured amorphous metals it was 3% high on average, and its root-mean-square error in a change was 9%.", "g_per_cm3": 6.09}}